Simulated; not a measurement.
{"formula": "Ca4Ta6O19", "space_group": "I23", "property": "electronic permittivity and Born charges", "method": {"name": "HSE06 perturbation theory, with the ions held, on the structure from r²SCAN", "program": "dft", "known_error": "In our tests of HSE06 on 19 crystals without moments, the electronic permittivity was typically 2% from the measured one, and at worst 35% too low."}, "notes": ["The indices and the reflectance, at normal incidence, hold well below the gap and above the vibrations, and the polarisability is by Clausius and Mossotti's relation.", "Tensors have x along a and y in the plane of a and b, and a Born tensor is that of the atom at its site's listed position, with a row for each direction of the field. An element's sites are numbered in the structure's order.", "The structure's stability wasn't tested in HSE06.", "The values leave out spin–orbit coupling.", "The remaining notes are on the crystal's structure and ground state.", "In a wide-gap oxide of Ti, V, Nb, Ta, Mo or W, the gap in r²SCAN is typically 0 to 15% below the measured edge of absorption, by our tests."], "values": {"electronic_permittivity": 3.82, "refractive_index": 1.95, "principal_refractive_indices": [1.955, 1.955, 1.955], "birefringence": 0.0, "reflectance_below_the_gap": 0.104, "electronic_polarisability_Å3_per_formula_unit": 45.9, "electronic_permittivity_tensor": [[3.82, 0, 0], [0, 3.82, 0], [0, 0, 3.82]], "born_charges_e": [{"site": "Ca", "mean": 2.57, "tensor": [[2.57, -0.14, -0.02], [-0.02, 2.57, -0.14], [-0.14, -0.02, 2.57]]}, {"site": "Ta", "mean": 6.47, "tensor": [[7.35, 0, 0], [0, 4.9, 0.07], [0, 0.44, 7.17]]}, {"site": "O1", "mean": -2.3}, {"site": "O2", "mean": -2.37, "tensor": [[-2.13, 0, 0], [0, -1.45, 0.01], [0, -0.22, -3.53]]}, {"site": "O3", "mean": -2.72, "tensor": [[-1.23, 0.23, 0.13], [0.16, -4.47, 1.37], [0.23, 1.0, -2.45]]}]}, "structure": {"cell": {"a": 9.258}, "sites": [["Ca", "8c", 0.1408, 0.1408, 0.1408], ["Ta", "12e", 0.167, 0.5, 0], ["O", "2a", 0, 0, 0], ["O", "12d", 0.3621, 0, 0], ["O", "24f", 0.0239, 0.2866, 0.3278]], "relaxed_in": "r²SCAN", "starting_structure": "a calculated one from the Alexandria database"}, "ground_state": {"method": "r²SCAN", "program": "dft", "energy_above_hull_meV_per_atom": 117, "magnetic_order": "none"}, "run_times": {"this_property": ["HSE06 single point (29 atoms, 2×2×2 k-mesh): 17 s on 16 vCPUs (AMD EPYC).", "HSE06 DFPT permittivity and Born charges with their ground state (29 atoms, 2×2×2 k-mesh, further k-points of its own for the field's response): 58 s on 16 vCPUs (AMD EPYC).", "Together these used 20 vCPU-minutes."]}}